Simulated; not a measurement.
{"formula": "AuSb2F12", "space_group": "P-1", "property": "band gap and magnetic moments under pressure", "method": {"name": "r²SCAN+rVV10, from cells of slightly less and more volume with the shape and atoms relaxed, at 0 K", "program": "dft", "known_error": "In our tests of r²SCAN on nine mostly stiff crystals without moments, the gap's dE/d ln V was on average 1.0 eV from the measured one and its dE/dP 7 meV per GPa, though a soft crystal's error per GPa can be many times that, and those tests say nothing of a magnet's slopes."}, "notes": ["Its molecules, chains or layers are only weakly bound to one another, so the modulus, and any slope per GPa, is rough.", "The slopes leave out spin–orbit coupling, which can change them.", "The remaining notes are on the crystal's structure and ground state.", "Without a U, the gap in r²SCAN+rVV10 of a compound with moments on an open d shell can be several times too narrow.", "With spin–orbit coupling a gap in r²SCAN+rVV10 is usually too narrow, so it needn't be nearer the real one than the gap without.", "r²SCAN+rVV10 can choose the wrong magnetic order, or give one to a crystal that really has none."], "caution": "Some of these results are doubtful; see the notes after them.", "values": {"gap_slope_with_pressure_meV_per_GPa": 4.6, "gap_slope_with_log_volume_eV": -0.09, "least_direct_gap_slope_with_log_volume_eV": -0.02, "log_moment_slope_with_log_volume": -0.02, "hydrostatic_bulk_modulus_GPa": 19.4}, "structure": {"cell": {"a": 5.035, "b": 5.234, "c": 8.485, "alpha": 78.66, "beta": 90.27, "gamma": 72.53}, "sites": [["Au", "1a", 0, 0, 0], ["Sb", "2i", 0.2452, 0.5387, 0.7251], ["F", "2i", 0.1247, 0.2431, 0.2741], ["F", "2i", 0.1559, 0.2852, 0.6258], ["F", "2i", 0.1864, 0.3148, 0.9331], ["F", "2i", 0.3222, 0.7634, 0.8718], ["F", "2i", 0.3296, 0.7577, 0.5455], ["F", "2i", 0.379, 0.6736, 0.225]], "relaxed_in": "r²SCAN+rVV10", "starting_structure": "a guess, made by putting other elements into another crystal's structure, and relaxing or resizing it with learned potentials"}, "ground_state": {"method": "r²SCAN+rVV10", "program": "dft", "energy_above_hull_meV_per_atom": 0, "band_gap_eV": 1.61, "band_gap_with_spin_orbit_eV": 1.46, "magnetic_order": "antiferromagnetic"}, "notes_on_the_results": {"notes": ["With 2% less and more volume (steps of 0.02 in ln V), and the shape and atoms relaxed, in the same magnetic order, the pressure changes by +0.42 and −0.36 GPa, which is a bulk modulus of 19.4 GPa. Each 1% of volume changes a by 0.51%, b by 0.49% and c by 0.26%, and the angles too.", "The r²SCAN+rVV10 gap changes by +2 meV when squeezed and by −2 meV when stretched, so dE/d ln V is −0.09 eV and dE/dP is 4.6 meV per GPa.", "The least direct gap changes by 0 meV when squeezed and by −1 meV when stretched, so its dE/d ln V is −0.02 eV and its dE/dP is 0.8 meV per GPa.", "The integral of the spin density's size, which is 0.07 μB per atom, changes by +0.02% when squeezed and by −0.05% when stretched, so d ln m/d ln V is −0.02.", "A slope of under 1 eV in the volume is within the method's error, so even its sign is unsure.", "The remaining notes are on the crystal's structure and ground state.", "The ground state's band edges weren't searched for again with spin–orbit coupling, so its gap with that may be too wide."]}, "run_times": {"this_property": ["r²SCAN+rVV10 relaxation in a fixed cell, 11 runs (30 atoms, 96 k-points, spin-polarised): from 81 s (4 steps) to 2.9 min (6 steps) on 16 vCPUs (AMD EPYC), summing to 22 min.", "r²SCAN+rVV10 single point with band energies, 3 runs (30 atoms, 96 k-points, spin-polarised): from 39 s (bands at 53 k-points) to 64 s (bands at 81 k-points) on 16 vCPUs (AMD EPYC), summing to 2.6 min.", "Together these used 6.5 vCPU-hours."]}}